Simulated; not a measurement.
{"material": "amorphous SiO₂/largely crystalline HfO₂ with an oxide layer of 75% Tb and 25% Sc", "family": "dipole layers between amorphous silica and largely crystalline hafnia", "design": {"dopant": "Sc", "codopant": "Tb", "share": 75}, "added_cations_1e14_per_cm2": {"Sc": 1.81, "Tb": 5.44}, "method": "Learned potentials made this structure. NEP89 quenched the two films, and PET-MAD relaxed them, and then, with every mass set to 25 u, melted the middle of the stack at 5000 K, held it at 3200 K for 4.5 ps, cooled it to 1400 K in 9 ps and then to 100 K, and relaxed it. r²SCAN in our DFT code at 500 eV (PAW, Γ point, dipole correction) then relaxed it for up to 12 steps, towards 0.12 eV/Å. Atoms tagged 0 stayed where the potentials put them, and those tagged 2 moved as one body. The undoped stacks' and crystalline oxides' values were calculated beforehand in our DFT code, with the same PAW files. A threshold shift is the vacuum step of a blank, which is the same stack with a layer of HfO₂, less this stack's. The learned potential is poor for open 4f shells, so it melted Y in place of Tb, and only the DFT relaxation tells the two apart. There Tb is trivalent, with its 4f electrons held in the core, so their levels are left out of the gap.", "check_against_measurements": "This method missed its check: for six elements, differences between mean shifts were 0.32 V off, where 0.25 was allowed and predicting no change gives 0.44. That supports a large change's direction, and not its size. The other quantities are unchecked. Measured with Sc alone, in other stacks: −0.05 V for a whole film of its oxide, with fixed charge taken out (Adachi et al., ECS Transactions 11(4), 157, 2007). No measured shift was compared for Tb.", "limits": "There is no silicon channel, gate metal or fixed charge, and the layer was put at the interface by hand. The potentials have no explicit long-range electrostatics. PET-MAD's energies favour large dipoles more than r²SCAN's do, so it probably exaggerates differences between layers. The slab's free faces can set its gap. The melt's height is fixed by an assumed volume for each oxide, which the added thickness mostly repeats.", "note": "This is one small glass. Its step scatters from glass to glass by 0.6 to 1.2 V, depending on the layer, so only the mean of many is a prediction. A state's shares are as our DFT code divides it among the atoms, and another division would give other shares.", "caution": "Some of these results are doubtful; see the notes after them.", "zero_of_the_shifts": "The blank only adds HfO₂ to HfO₂, which should shift nothing, yet its vacuum step lies 0.26 ± 0.05 V from that of the stack with no layer, for an unknown cause. So the zero of these shifts is unsure by about that much, and those from the blank were mostly more negative than the measured ones. This layer's mean shift is negative from the blank and positive from the stack with no layer, so the calculation doesn't show which way it moves a threshold.", "threshold_shift_of_all_cells_V": {"mean": -0.254, "standard_error": 0.078, "cells": 127, "mean_from_the_stack_with_no_layer": 0.014}, "r2SCAN": {"vacuum_step_hafnia_less_silica_eV": -0.553, "slab_gap_eV": 4.08, "highest_filled_state_shares": {"Si": 0.0, "O": 0.95, "Hf": 0.05, "Tb": 0.0, "Sc": 0.0}, "lowest_empty_state_shares": {"Si": 0.12, "O": 0.6, "Hf": 0.17, "Tb": 0.08, "Sc": 0.04}, "threshold_shift_V": -1.379, "largest_force_left_eV_per_angstrom": 0.118, "dopants": {"Sc": {"effective_coordination_number": 5.08, "oxygen_bond_angstrom": 2.071, "share_of_its_oxygens_on_Si": 0.64, "share_of_its_oxygens_on_Hf": 0.64}, "Tb": {"effective_coordination_number": 4.85, "oxygen_bond_angstrom": 2.275, "share_of_its_oxygens_on_Si": 0.47, "share_of_its_oxygens_on_Hf": 0.7}}, "Si_O_Si_bridges": 38, "oxygens_on_one_Si": 20, "O_O_bonds": 0}, "structure_from_the_learned_potentials": {"cell_angstrom": [10.5, 10.5, 29.0], "elements": "Si O O O O Si Si O O O Si O Si O O Si Si O Si Si O O O O O O O Si O O Si O O O O O O O Si O Si Si O O Si O Si O O O O Si O O O O Si O O O Si O O Si O O Si O O Si Si Si O Hf Hf O O O O O O O O Hf O Hf O O O O O Hf O Hf O Hf O O O O O Hf Hf O O Hf Hf O O O O O Hf Hf O O O O Hf Hf O O O O Hf Hf O O O O Hf Hf O O Hf Hf O Hf Hf O O O Hf O O O O O Tb O Tb O Tb O Sc O Sc O Tb O O Tb Tb O", "tags": "00000101101101110010101010110010110000110110010101101101111000011010010022122212111111222121212112212111221211122211112212211211122222211221221111111111111111111111", "positions_angstrom": [[2.89, 8.423, 5.778], [7.888, 6.806, 6.126], [8.286, 2.009, 7.105], [9.665, 8.575, 5.63], [4.387, 8.602, 5.203], [9.308, 7.371, 15.282], [6.776, 9.222, 8.66], [4.1, 3.401, 9.796], [9.868, 4.192, 12.531], [8.072, 8.752, 7.796], [1.296, 0.304, 14.048], [0.242, 5.687, 10.164], [1.938, 3.24, 6.845], [7.307, 10.46, 9.658], [7.493, 3.579, 12.536], [9.252, 6.25, 9.792], [1.843, 8.073, 8.319], [3.144, 2.26, 6.366], [7.116, 2.143, 13.357], [1.388, 6.0, 6.32], [6.029, 2.064, 10.521], [4.971, 0.527, 5.613], [8.465, 8.746, 15.208], [1.742, 9.541, 5.421], [8.228, 5.393, 10.767], [8.966, 5.626, 8.315], [9.316, 7.798, 10.131], [8.686, 4.006, 11.43], [0.643, 9.047, 7.778], [0.4, 2.81, 6.541], [10.433, 1.876, 10.145], [2.182, 4.626, 6.082], [7.385, 8.638, 12.185], [7.372, 0.923, 12.293], [7.006, 9.18, 5.368], [5.868, 2.868, 6.057], [1.496, 6.551, 7.851], [10.315, 5.756, 6.022], [0.929, 4.044, 16.477], [6.213, 8.14, 9.77], [8.16, 8.385, 6.201], [6.48, 0.589, 10.945], [5.332, 10.021, 11.304], [10.125, 0.452, 6.15], [8.85, 5.644, 6.691], [1.39, 2.694, 10.669], [0.329, 9.528, 6.24], [2.014, 7.778, 9.926], [4.987, 1.571, 8.117], [8.231, 2.227, 14.543], [1.439, 6.731, 12.324], [9.874, 1.693, 7.122], [10.23, 0.664, 11.107], [5.141, 7.504, 12.369], [2.157, 7.042, 5.343], [4.324, 8.834, 17.854], [5.95, 8.452, 11.386], [2.516, 5.037, 10.776], [5.702, 2.239, 14.148], [5.635, 9.435, 7.533], [4.702, 1.822, 6.524], [6.578, 3.609, 8.419], [3.113, 8.473, 7.395], [1.556, 6.411, 10.758], [2.629, 9.83, 14.234], [1.97, 3.516, 8.43], [2.515, 3.656, 9.897], [10.328, 1.296, 8.607], [8.047, 4.34, 6.227], [5.43, 2.716, 9.184], [7.188, 3.207, 6.949], [5.518, 9.542, 5.919], [3.538, 1.998, 21.97], [0.038, 0.528, 23.363], [5.523, 7.094, 18.135], [7.034, 1.998, 21.974], [5.283, 4.486, 23.739], [5.289, 6.927, 23.79], [7.192, 8.532, 17.976], [5.29, 9.735, 23.736], [3.115, 4.424, 14.267], [5.497, 6.684, 16.105], [8.821, 8.434, 20.168], [7.066, 2.198, 19.38], [5.67, 0.503, 19.438], [10.471, 4.224, 19.594], [0.035, 4.526, 21.782], [0.032, 7.249, 21.977], [0.043, 9.777, 21.778], [8.456, 0.463, 19.659], [1.791, 9.732, 23.733], [6.536, 2.848, 16.245], [3.535, 4.527, 21.784], [3.908, 9.356, 15.871], [0.036, 2.001, 21.976], [6.992, 9.57, 19.689], [4.034, 5.689, 18.083], [3.536, 7.247, 21.98], [8.784, 4.486, 23.738], [10.434, 6.167, 19.107], [7.04, 7.245, 21.971], [3.8, 5.518, 15.965], [8.834, 4.354, 14.393], [7.045, 6.104, 18.899], [1.79, 1.674, 23.786], [3.539, 0.528, 23.361], [3.723, 9.882, 19.549], [8.782, 6.93, 23.797], [4.584, 3.603, 16.248], [5.375, 2.969, 20.256], [0.462, 0.591, 15.437], [3.542, 9.772, 21.779], [7.036, 5.779, 23.366], [8.784, 3.116, 22.265], [5.271, 8.398, 20.107], [0.13, 0.805, 18.227], [3.06, 7.412, 15.337], [5.588, 9.41, 14.96], [7.035, 0.53, 23.365], [8.786, 8.366, 22.262], [9.951, 8.808, 17.939], [1.784, 4.482, 23.738], [8.79, 9.738, 23.73], [3.06, 1.137, 18.825], [1.847, 0.922, 17.213], [1.786, 8.363, 22.262], [1.785, 9.079, 19.879], [2.024, 9.458, 17.018], [8.657, 6.397, 14.124], [5.284, 1.679, 23.792], [5.285, 3.118, 22.264], [5.289, 8.364, 22.263], [1.78, 6.924, 23.792], [7.037, 9.775, 21.781], [0.031, 5.778, 23.368], [8.685, 7.08, 18.552], [1.798, 5.4, 16.704], [1.787, 3.116, 22.262], [3.533, 5.777, 23.369], [7.543, 1.402, 17.255], [8.784, 1.678, 23.792], [7.037, 4.523, 21.783], [10.316, 9.918, 19.638], [8.765, 3.22, 20.072], [1.898, 1.789, 13.586], [2.018, 2.84, 16.425], [0.465, 9.667, 13.175], [7.399, 4.479, 15.664], [1.177, 7.488, 17.337], [0.401, 7.626, 15.159], [1.503, 3.913, 12.965], [0.227, 4.15, 14.985], [9.375, 9.319, 11.634], [1.762, 3.494, 19.966], [1.796, 8.012, 13.822], [10.356, 3.771, 17.617], [3.658, 2.457, 14.881], [9.258, 6.559, 16.68], [3.851, 3.556, 18.994], [9.2, 2.953, 10.324], [3.689, 0.867, 16.084], [6.506, 7.75, 14.186], [9.065, 10.499, 16.58], [6.268, 3.443, 18.083]]}, "structure_after_r2SCAN": {"cell_angstrom": [10.5, 10.5, 29.0], "elements": "Si O O O O Si Si O O O Si O Si O O Si Si O Si Si O O O O O O O Si O O Si O O O O O O O Si O Si Si O O Si O Si O O O O Si O O O O Si O O O Si O O Si O O Si O O Si Si Si O Hf Hf O O O O O O O O Hf O Hf O O O O O Hf O Hf O Hf O O O O O Hf Hf O O Hf Hf O O O O O Hf Hf O O O O Hf Hf O O O O Hf Hf O O O O Hf Hf O O Hf Hf O Hf Hf O O O Hf O O O O O Tb O Tb O Tb O Sc O Sc O Tb O O Tb Tb O", "tags": "00000101101101110010101010110010110000110110010101101101111000011010010022122212111111222121212112212111221211122211112212211211122222211221221111111111111111111111", "positions_angstrom": [[2.89, 8.423, 5.778], [7.888, 6.806, 6.126], [8.286, 2.009, 7.105], [9.665, 8.575, 5.63], [4.387, 8.602, 5.203], [9.711, 7.188, 15.172], [6.776, 9.222, 8.66], [4.144, 3.403, 9.774], [9.93, 4.11, 12.623], [8.072, 8.752, 7.796], [1.606, 0.152, 14.024], [0.323, 5.637, 10.123], [1.938, 3.24, 6.845], [7.311, 10.488, 9.564], [7.485, 3.508, 12.319], [9.339, 6.24, 9.781], [1.843, 8.073, 8.319], [3.144, 2.26, 6.366], [7.386, 2.113, 13.186], [1.388, 6.0, 6.32], [6.011, 1.995, 10.528], [4.971, 0.527, 5.613], [8.867, 8.554, 15.202], [1.742, 9.541, 5.421], [8.358, 5.422, 10.812], [8.966, 5.626, 8.315], [9.463, 7.793, 10.08], [8.788, 4.018, 11.467], [0.643, 9.047, 7.778], [0.4, 2.81, 6.541], [10.503, 1.867, 10.142], [2.182, 4.626, 6.082], [7.57, 8.574, 12.138], [7.644, 0.873, 12.138], [7.006, 9.18, 5.368], [5.868, 2.868, 6.057], [1.496, 6.551, 7.851], [10.315, 5.756, 6.022], [1.346, 3.79, 16.388], [6.265, 8.135, 9.778], [8.16, 8.385, 6.201], [6.593, 0.557, 10.92], [5.492, 9.981, 11.383], [10.125, 0.452, 6.15], [8.85, 5.644, 6.691], [1.488, 2.662, 10.654], [0.329, 9.528, 6.24], [2.05, 7.774, 9.914], [4.987, 1.571, 8.117], [8.51, 2.266, 14.346], [1.502, 6.7, 12.293], [9.874, 1.693, 7.122], [10.378, 0.639, 11.099], [5.321, 7.44, 12.393], [2.157, 7.042, 5.343], [4.61, 8.404, 17.69], [6.101, 8.417, 11.413], [2.6, 5.046, 10.723], [5.988, 1.995, 14.002], [5.635, 9.435, 7.533], [4.702, 1.822, 6.524], [6.578, 3.609, 8.419], [3.113, 8.473, 7.395], [1.612, 6.387, 10.735], [2.969, 9.702, 14.156], [1.97, 3.516, 8.43], [2.569, 3.66, 9.871], [10.328, 1.296, 8.607], [8.047, 4.34, 6.227], [5.463, 2.69, 9.198], [7.188, 3.207, 6.949], [5.518, 9.542, 5.919], [3.958, 1.401, 21.805], [0.457, -0.069, 23.198], [5.941, 6.686, 17.936], [7.453, 1.4, 21.809], [5.702, 3.888, 23.575], [5.708, 6.329, 23.626], [7.618, 8.068, 17.791], [5.709, 9.138, 23.571], [3.337, 4.25, 14.096], [5.85, 6.383, 15.905], [9.233, 7.897, 19.995], [7.403, 1.691, 19.12], [6.101, -0.036, 19.282], [10.823, 3.674, 19.46], [0.454, 3.928, 21.618], [0.452, 6.652, 21.812], [0.462, 9.18, 21.614], [8.853, -0.094, 19.261], [2.21, 9.135, 23.569], [6.822, 2.532, 16.027], [3.954, 3.929, 21.619], [4.292, 9.211, 15.746], [0.455, 1.403, 21.812], [7.438, 9.018, 19.543], [4.384, 5.39, 17.926], [3.955, 6.65, 21.815], [9.203, 3.888, 23.573], [10.74, 5.609, 19.011], [7.459, 6.648, 21.806], [4.116, 5.28, 15.766], [9.179, 4.377, 14.62], [7.458, 5.629, 18.65], [2.209, 1.076, 23.621], [3.958, -0.07, 23.196], [4.189, 9.45, 19.412], [9.201, 6.332, 23.632], [4.975, 3.474, 15.904], [5.79, 2.43, 20.122], [0.828, 0.448, 15.439], [3.961, 9.174, 21.614], [7.456, 5.182, 23.202], [9.204, 2.518, 22.1], [5.687, 7.865, 19.91], [0.626, 0.385, 18.262], [3.428, 7.259, 15.256], [6.032, 9.245, 14.959], [7.454, -0.067, 23.2], [9.205, 7.768, 22.097], [10.447, 8.292, 17.803], [2.203, 3.884, 23.574], [9.209, 9.141, 23.565], [3.528, 0.714, 18.772], [2.279, 0.741, 17.194], [2.204, 7.766, 22.097], [2.208, 8.488, 19.603], [2.423, 9.322, 16.84], [8.986, 6.32, 13.953], [5.703, 1.081, 23.628], [5.704, 2.52, 22.1], [5.708, 7.766, 22.098], [2.199, 6.327, 23.627], [7.456, 9.178, 21.617], [0.45, 5.18, 23.203], [9.129, 6.559, 18.308], [2.148, 5.179, 16.606], [2.206, 2.518, 22.098], [3.952, 5.18, 23.205], [7.948, 1.16, 17.065], [9.203, 1.081, 23.627], [7.456, 3.926, 21.618], [10.758, 9.379, 19.506], [9.131, 2.64, 19.885], [2.17, 1.62, 13.503], [2.491, 2.643, 16.366], [0.756, 9.542, 13.164], [7.663, 4.242, 15.777], [1.931, 7.313, 17.394], [0.798, 7.429, 15.159], [1.634, 3.713, 12.903], [0.599, 3.89, 14.93], [9.599, 9.253, 11.675], [2.122, 2.943, 19.809], [2.122, 7.874, 13.78], [10.751, 3.344, 17.46], [3.968, 2.263, 14.699], [9.534, 6.047, 16.348], [4.247, 3.25, 18.98], [9.335, 2.99, 10.332], [4.114, 0.719, 15.996], [6.849, 7.544, 14.116], [9.506, 10.197, 16.651], [6.322, 2.86, 17.901]]}, "notes_on_the_results": {"known_limit": "Where our DFT code holds a lanthanide's 4f shell in the core, it uses pslibrary's PAW files with an added f projector. That projector was set by agreement with VASP, so a repeat in VASP isn't wholly independent. "}, "run_times": ["melt and quench of 2 cells with the learned potential PET-MAD, 64 runs (164 atoms): 1,965 to 4,419 s each on 4 vCPUs (AMD EPYC, Intel Xeon).", "r²SCAN relaxation in our DFT code, 128 runs (164 atoms): 109 to 863 s each on 16 vCPUs (AMD EPYC, Intel Xeon).", "HSE06 single point in our DFT code, 4 runs (164 atoms): 542 to 845 s each on 16 vCPUs (AMD EPYC, Intel Xeon)."]}